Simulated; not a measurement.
{"material": "amorphous B₀.₈Al₀.₂O₁.₅ on GaN", "family": "amorphous insulators on GaN and silicon carbide", "design": {"channel": "GaN", "host": "B", "guest": "Al", "share": 0.2, "nitrogen": 0}, "what": "one periodic stack of amorphous B₀.₈Al₀.₂O₁.₅ and GaN(0001), with two interfaces", "formula": "Al11Ga120B43H18N120O90", "method": "Quenched from the melt with the learned potential PET-MAD, and partly relaxed in r²SCAN with the channel's inner planes held. The barriers use this stack's line-up, HSE06 edges for the channel, and dielectric-dependent PBE0 edges for the vibrating glass. The channel is two mirrored halves, whose backs are capped with hydrogen and face each other across a gap.", "check_against_measurements": {"summary": "Barriers for holes were compared with 18 photoemission values from three groups, mostly of simple oxides on GaN. A change of insulator within one group's values was 0.63 eV off, against 1.03 eV for predicting no change, but among the metal oxides alone it was hardly better than predicting no change. Barriers for electrons failed the same check (1.6 eV off, no better than no change), and oxynitrides, the interface's own dipole and the other properties are unchecked.", "properties": {"barrier for holes": {"bar": "missed, with an error in a change of 0.63 eV, where 0.5 was allowed and predicting no change gives 1.03", "least_change_taken_as_resolved": "0.65 eV"}}, "failed": {"barrier for electrons": "an error in a change of 1.63 eV, against a bar of 0.50 and 1.60 for predicting no change"}}, "known_limit": "Against 12 measured cases on GaN and SiC, ten of this method's conduction edges were within about 0.8 eV, as often high as low. MgO's was about 3 eV too low, and that of an oxide of Al and Ti 1.5 eV too high. So a change in the barrier for electrons between insulators was no better than predicting none.", "caveats": ["By our own rule, a cell is partly crystallised if its cations' strongest Bragg peak is over half a perfect crystal's. Glassy ones have 0.15 to 0.4 of it, and some lie between.", "The hybrid's gaps of these glasses can miss those of real films by about 2 eV either way. Silica's is 9.9 eV against a measured 8.9 (Afanas'ev and Stesmans, 2000), and MgO's barriers on GaN are 2.3 eV for holes and 0.1 for electrons, against a measured 1.2 and 2.8 (Supardan and colleagues, 2019)."], "quench_ps": 14.4, "partly_crystallised": false, "strongest_bragg_peak_of_the_cations": 0.189, "barriers_ev": {"electrons": 5.481, "holes": 0.681}, "r2scan_gap_at_one_k_point_ev": 0.103, "largest_force_left_ev_angstrom": 0.221, "structure_from_learned_potential": {"lattice_angstrom": [[9.567, 5.524, 0.0], [-9.567, 5.524, 0.0], [0.0, 0.0, 47.718]], "sites_fractional": [["Ga", 0.0041, 0.5036, 0.5869], ["Ga", 0.1646, 0.825, 0.5868], ["Ga", 0.0066, 0.0015, 0.5857], ["Ga", 0.1694, 0.3384, 0.5874], ["Ga", 0.3341, 0.6611, 0.5859], ["Ga", 0.3268, 0.1649, 0.5833], ["Ga", 0.4968, 0.4924, 0.5887], ["Ga", 0.6646, 0.8357, 0.5869], ["Ga", 0.4974, 0.9949, 0.5882], ["Ga", 0.6736, 0.3349, 0.5868], ["Ga", 0.8347, 0.6689, 0.5892], ["Ga", 0.835, 0.1671, 0.5872], ["N", 0.1696, 0.6627, 0.5727], ["N", 0.3309, 0.9973, 0.5753], ["N", 0.1643, 0.1715, 0.5722], ["N", 0.3378, 0.4965, 0.573], ["N", 0.4988, 0.831, 0.5736], ["N", 0.5033, 0.3291, 0.5743], ["N", 0.6641, 0.6655, 0.5769], ["N", 0.8358, 0.9998, 0.5752], ["N", 0.6656, 0.1629, 0.5751], ["N", 0.836, 0.5036, 0.5745], ["N", 0.9999, 0.8312, 0.574], ["N", 0.9995, 0.3344, 0.5744], ["Ga", 0.167, 0.6658, 0.5326], ["Ga", 0.3331, 0.9988, 0.5334], ["Ga", 0.1657, 0.1679, 0.5321], ["Ga", 0.334, 0.4992, 0.5329], ["Ga", 0.4996, 0.8328, 0.5331], ["Ga", 0.5012, 0.3337, 0.5331], ["Ga", 0.6662, 0.6661, 0.5343], ["Ga", 0.8338, 0.0002, 0.5335], ["Ga", 0.6663, 0.1659, 0.5336], ["Ga", 0.8342, 0.5011, 0.5335], ["Ga", 0.9997, 0.8323, 0.5333], ["Ga", 0.0004, 0.3339, 0.5335], ["N", 0.0, 0.5, 0.5201], ["N", 0.1667, 0.8333, 0.5201], ["N", 0.0, 0.0, 0.5201], ["N", 0.1667, 0.3333, 0.5201], ["N", 0.3333, 0.6667, 0.5201], ["N", 0.3333, 0.1667, 0.5201], ["N", 0.5, 0.5, 0.5201], ["N", 0.6667, 0.8333, 0.5201], ["N", 0.5, 0.0, 0.5201], ["N", 0.6667, 0.3333, 0.5201], ["N", 0.8333, 0.6667, 0.5201], ["N", 0.8333, 0.1667, 0.5201], ["Ga", 0.0, 0.5, 0.4791], ["Ga", 0.1667, 0.8333, 0.4791], ["Ga", 0.0, 0.0, 0.4791], ["Ga", 0.1667, 0.3333, 0.4791], ["Ga", 0.3333, 0.6667, 0.4791], ["Ga", 0.3333, 0.1667, 0.4791], ["Ga", 0.5, 0.5, 0.4791], ["Ga", 0.6667, 0.8333, 0.4791], ["Ga", 0.5, 0.0, 0.4791], ["Ga", 0.6667, 0.3333, 0.4791], ["Ga", 0.8333, 0.6667, 0.4791], ["Ga", 0.8333, 0.1667, 0.4791], ["N", 0.1667, 0.6667, 0.4657], ["N", 0.3333, 1.0, 0.4657], ["N", 0.1667, 0.1667, 0.4657], ["N", 0.3333, 0.5, 0.4657], ["N", 0.5, 0.8333, 0.4657], ["N", 0.5, 0.3333, 0.4657], ["N", 0.6667, 0.6667, 0.4657], ["N", 0.8333, 1.0, 0.4657], ["N", 0.6667, 0.1667, 0.4657], ["N", 0.8333, 0.5, 0.4657], ["N", 0.0, 0.8333, 0.4657], ["N", 1.0, 0.3333, 0.4657], ["Ga", 0.1667, 0.6667, 0.4247], ["Ga", 0.3333, 1.0, 0.4247], ["Ga", 0.1667, 0.1667, 0.4247], ["Ga", 0.3333, 0.5, 0.4247], ["Ga", 0.5, 0.8333, 0.4247], ["Ga", 0.5, 0.3333, 0.4247], ["Ga", 0.6667, 0.6667, 0.4247], ["Ga", 0.8333, 1.0, 0.4247], ["Ga", 0.6667, 0.1667, 0.4247], ["Ga", 0.8333, 0.5, 0.4247], ["Ga", 0.0, 0.8333, 0.4247], ["Ga", 1.0, 0.3333, 0.4247], ["N", 0.0, 0.5, 0.4113], ["N", 0.1667, 0.8333, 0.4113], ["N", 0.0, 0.0, 0.4113], ["N", 0.1667, 0.3333, 0.4113], ["N", 0.3333, 0.6667, 0.4113], ["N", 0.3333, 0.1667, 0.4113], ["N", 0.5, 0.5, 0.4113], ["N", 0.6667, 0.8333, 0.4113], ["N", 0.5, 0.0, 0.4113], ["N", 0.6667, 0.3333, 0.4113], ["N", 0.8333, 0.6667, 0.4113], ["N", 0.8333, 0.1667, 0.4113], ["Ga", 0.0, 0.5, 0.3703], ["Ga", 0.1667, 0.8333, 0.3703], ["Ga", 0.0, 0.0, 0.3703], ["Ga", 0.1667, 0.3333, 0.3703], ["Ga", 0.3333, 0.6667, 0.3703], ["Ga", 0.3333, 0.1667, 0.3703], ["Ga", 0.5, 0.5, 0.3703], ["Ga", 0.6667, 0.8333, 0.3703], ["Ga", 0.5, 0.0, 0.3703], ["Ga", 0.6667, 0.3333, 0.3703], ["Ga", 0.8333, 0.6667, 0.3703], ["Ga", 0.8333, 0.1667, 0.3703], ["N", 0.1667, 0.6667, 0.3569], ["N", 0.3333, 1.0, 0.3569], ["N", 0.1667, 0.1667, 0.3569], ["N", 0.3333, 0.5, 0.3569], ["N", 0.5, 0.8333, 0.3569], ["N", 0.5, 0.3333, 0.3569], ["N", 0.6667, 0.6667, 0.3569], ["N", 0.8333, 1.0, 0.3569], ["N", 0.6667, 0.1667, 0.3569], ["N", 0.8333, 0.5, 0.3569], ["N", 0.0, 0.8333, 0.3569], ["N", 1.0, 0.3333, 0.3569], ["H", 0.3333, 1.0, 0.3355], ["H", 0.1667, 0.1667, 0.3355], ["H", 0.3333, 0.5, 0.3355], ["H", 0.5, 0.8333, 0.3355], ["H", 0.6667, 0.6667, 0.3355], ["H", 0.6667, 0.1667, 0.3355], ["H", 0.8333, 0.5, 0.3355], ["H", 0.0, 0.8333, 0.3355], ["H", 1.0, 0.3333, 0.3355], ["Ga", 0.0087, 0.5045, 1.0], ["Ga", 0.1667, 0.8373, 0.9996], ["Ga", 0.9923, 0.9976, 0.9988], ["Ga", 0.1611, 0.3355, 0.0033], ["Ga", 0.3353, 0.6784, 0.0022], ["Ga", 0.3315, 0.166, 0.0072], ["Ga", 0.4979, 0.5051, 0.0025], ["Ga", 0.6654, 0.8413, 0.9982], ["Ga", 0.5061, 0.0038, 0.9996], ["Ga", 0.6683, 0.3377, 0.9996], ["Ga", 0.8363, 0.6775, 0.9994], ["Ga", 0.8401, 0.1717, 0.9981], ["N", 0.1658, 0.6719, 0.0145], ["N", 0.3379, 0.0033, 0.0135], ["N", 0.1644, 0.1688, 0.0121], ["N", 0.3305, 0.5021, 0.0138], ["N", 0.5008, 0.8381, 0.0148], ["N", 0.5003, 0.3362, 0.0136], ["N", 0.6642, 0.6709, 0.0126], ["N", 0.8322, 0.0029, 0.0136], ["N", 0.6733, 0.1757, 0.0125], ["N", 0.8365, 0.505, 0.0105], ["N", 0.0035, 0.8385, 0.0145], ["N", 0.0011, 0.339, 0.0155], ["Ga", 0.166, 0.6671, 0.0548], ["Ga", 0.3339, 0.9976, 0.055], ["Ga", 0.1638, 0.1658, 0.0552], ["Ga", 0.3329, 0.5008, 0.0551], ["Ga", 0.5011, 0.8342, 0.0548], ["Ga", 0.5021, 0.3349, 0.0555], ["Ga", 0.6677, 0.6692, 0.0541], ["Ga", 0.8328, 0.0003, 0.0539], ["Ga", 0.6684, 0.1677, 0.0538], ["Ga", 0.8347, 0.5014, 0.0535], ["Ga", 0.0009, 0.834, 0.0545], ["Ga", 0.9988, 0.3336, 0.0554], ["N", 0.0, 0.5, 0.0678], ["N", 0.1667, 0.8333, 0.0678], ["N", 0.0, 0.0, 0.0678], ["N", 0.1667, 0.3333, 0.0678], ["N", 0.3333, 0.6667, 0.0678], ["N", 0.3333, 0.1667, 0.0678], ["N", 0.5, 0.5, 0.0678], ["N", 0.6667, 0.8333, 0.0678], ["N", 0.5, 0.0, 0.0678], ["N", 0.6667, 0.3333, 0.0678], ["N", 0.8333, 0.6667, 0.0678], ["N", 0.8333, 0.1667, 0.0678], ["Ga", 0.0, 0.5, 0.1089], ["Ga", 0.1667, 0.8333, 0.1089], ["Ga", 0.0, 0.0, 0.1089], ["Ga", 0.1667, 0.3333, 0.1089], ["Ga", 0.3333, 0.6667, 0.1089], ["Ga", 0.3333, 0.1667, 0.1089], ["Ga", 0.5, 0.5, 0.1089], ["Ga", 0.6667, 0.8333, 0.1089], ["Ga", 0.5, 0.0, 0.1089], ["Ga", 0.6667, 0.3333, 0.1089], ["Ga", 0.8333, 0.6667, 0.1089], ["Ga", 0.8333, 0.1667, 0.1089], ["N", 0.1667, 0.6667, 0.1223], ["N", 0.3333, 1.0, 0.1223], ["N", 0.1667, 0.1667, 0.1223], ["N", 0.3333, 0.5, 0.1223], ["N", 0.5, 0.8333, 0.1223], ["N", 0.5, 0.3333, 0.1223], ["N", 0.6667, 0.6667, 0.1223], ["N", 0.8333, 1.0, 0.1223], ["N", 0.6667, 0.1667, 0.1223], ["N", 0.8333, 0.5, 0.1223], ["N", 0.0, 0.8333, 0.1223], ["N", 1.0, 0.3333, 0.1223], ["Ga", 0.1667, 0.6667, 0.1633], ["Ga", 0.3333, 1.0, 0.1633], ["Ga", 0.1667, 0.1667, 0.1633], ["Ga", 0.3333, 0.5, 0.1633], ["Ga", 0.5, 0.8333, 0.1633], ["Ga", 0.5, 0.3333, 0.1633], ["Ga", 0.6667, 0.6667, 0.1633], ["Ga", 0.8333, 1.0, 0.1633], ["Ga", 0.6667, 0.1667, 0.1633], ["Ga", 0.8333, 0.5, 0.1633], ["Ga", 0.0, 0.8333, 0.1633], ["Ga", 1.0, 0.3333, 0.1633], ["N", 0.0, 0.5, 0.1767], ["N", 0.1667, 0.8333, 0.1767], ["N", 0.0, 0.0, 0.1767], ["N", 0.1667, 0.3333, 0.1767], ["N", 0.3333, 0.6667, 0.1767], ["N", 0.3333, 0.1667, 0.1767], ["N", 0.5, 0.5, 0.1767], ["N", 0.6667, 0.8333, 0.1767], ["N", 0.5, 0.0, 0.1767], ["N", 0.6667, 0.3333, 0.1767], ["N", 0.8333, 0.6667, 0.1767], ["N", 0.8333, 0.1667, 0.1767], ["Ga", 0.0, 0.5, 0.2177], ["Ga", 0.1667, 0.8333, 0.2177], ["Ga", 0.0, 0.0, 0.2177], ["Ga", 0.1667, 0.3333, 0.2177], ["Ga", 0.3333, 0.6667, 0.2177], ["Ga", 0.3333, 0.1667, 0.2177], ["Ga", 0.5, 0.5, 0.2177], ["Ga", 0.6667, 0.8333, 0.2177], ["Ga", 0.5, 0.0, 0.2177], ["Ga", 0.6667, 0.3333, 0.2177], ["Ga", 0.8333, 0.6667, 0.2177], ["Ga", 0.8333, 0.1667, 0.2177], ["N", 0.1667, 0.6667, 0.2311], ["N", 0.3333, 1.0, 0.2311], ["N", 0.1667, 0.1667, 0.2311], ["N", 0.3333, 0.5, 0.2311], ["N", 0.5, 0.8333, 0.2311], ["N", 0.5, 0.3333, 0.2311], ["N", 0.6667, 0.6667, 0.2311], ["N", 0.8333, 1.0, 0.2311], ["N", 0.6667, 0.1667, 0.2311], ["N", 0.8333, 0.5, 0.2311], ["N", 0.0, 0.8333, 0.2311], ["N", 1.0, 0.3333, 0.2311], ["H", 0.3333, 1.0, 0.2525], ["H", 0.1667, 0.1667, 0.2525], ["H", 0.3333, 0.5, 0.2525], ["H", 0.5, 0.8333, 0.2525], ["H", 0.6667, 0.6667, 0.2525], ["H", 0.6667, 0.1667, 0.2525], ["H", 0.8333, 0.5, 0.2525], ["H", 0.0, 0.8333, 0.2525], ["H", 1.0, 0.3333, 0.2525], ["Al", 0.9534, 0.329, 0.9381], ["O", 0.5882, 0.4449, 0.7829], ["O", 0.8542, 0.0283, 0.658], ["B", 0.1143, 0.202, 0.7652], ["O", 0.0501, 0.6767, 0.6659], ["O", 0.0525, 0.1042, 0.8829], ["O", 0.8189, 0.9839, 0.8965], ["B", 0.895, 0.1602, 0.6502], ["Al", 0.951, 0.7307, 0.8034], ["B", 0.213, 0.9664, 0.8312], ["O", 0.5928, 0.8846, 0.878], ["B", 0.7944, 0.5002, 0.8371], ["O", 0.5005, 0.4404, 0.7161], ["B", 0.8944, 0.2375, 0.7603], ["O", 0.1253, 0.1303, 0.7425], ["O", 0.9689, 0.2282, 0.9088], ["O", 0.9195, 0.2054, 0.9645], ["Al", 0.9959, 0.951, 0.8609], ["B", 0.6801, 0.9519, 0.899], ["Al", 0.241, 0.2177, 0.8671], ["B", 0.0816, 0.7058, 0.7532], ["O", 0.8463, 0.7194, 0.9629], ["O", 0.351, 0.0181, 0.8244], ["O", 0.3991, 0.8838, 0.8555], ["B", 0.2216, 0.7172, 0.7243], ["B", 0.5914, 0.3372, 0.7717], ["O", 0.9773, 0.3312, 0.8542], ["O", 0.4963, 0.5712, 0.8049], ["O", 0.6708, 0.2063, 0.665], ["O", 0.4006, 0.2658, 0.9337], ["O", 0.0477, 0.0138, 0.6231], ["B", 0.0737, 0.6644, 0.6384], ["B", 0.5449, 0.349, 0.7187], ["Al", 0.6239, 0.1443, 0.7507], ["B", 0.9141, 0.5871, 0.6748], ["B", 0.7881, 0.8326, 0.8218], ["O", 0.9232, 0.3728, 0.7492], ["O", 0.2379, 0.3784, 0.8814], ["O", 0.6649, 0.8944, 0.626], ["B", 0.5303, 0.5316, 0.7811], ["O", 0.5587, 0.2921, 0.7435], ["O", 0.2486, 0.0782, 0.7097], ["O", 0.5043, 0.8211, 0.6637], ["B", 0.9541, 0.8419, 0.952], ["B", 0.8095, 0.6969, 0.6524], ["O", 0.1112, 0.3517, 0.8136], ["Al", 0.8787, 0.3645, 0.648], ["B", 0.2141, 0.0843, 0.7371], ["Al", 0.3983, 0.6791, 0.6846], ["O", 0.2422, 0.4309, 0.9495], ["O", 0.4601, 0.9905, 0.7543], ["O", 0.8556, 0.2028, 0.6262], ["O", 0.0113, 0.2307, 0.7637], ["Al", 0.3948, 0.5448, 0.8822], ["O", 0.263, 0.2771, 0.833], ["B", 0.4933, 0.3538, 0.9522], ["B", 0.1684, 0.0831, 0.6368], ["O", 0.0648, 0.4766, 0.9097], ["B", 0.4584, 0.2523, 0.9076], ["O", 0.9696, 0.595, 0.8868], ["O", 0.0845, 0.6062, 0.7334], ["O", 0.2028, 0.8471, 0.9629], ["O", 0.4861, 0.228, 0.6436], ["O", 0.6333, 0.2514, 0.7831], ["O", 0.4862, 0.9581, 0.6258], ["B", 0.3806, 0.4802, 0.9409], ["B", 0.0633, 0.6022, 0.9056], ["B", 0.2117, 0.5361, 0.9576], ["O", 0.0705, 0.4868, 0.9631], ["O", 0.5851, 0.0702, 0.8294], ["O", 0.2662, 0.5154, 0.6665], ["O", 0.1812, 0.3788, 0.6252], ["O", 0.8263, 0.6416, 0.6767], ["B", 0.6109, 0.9588, 0.9495], ["O", 0.8709, 0.2719, 0.8095], ["B", 0.7612, 0.9012, 0.6469], ["O", 0.7017, 0.3639, 0.8381], ["O", 0.6136, 0.3494, 0.9592], ["O", 0.7942, 0.5871, 0.8584], ["B", 0.1959, 0.2947, 0.8119], ["O", 0.1071, 0.4219, 0.7152], ["B", 0.332, 0.9618, 0.7537], ["O", 0.803, 0.3438, 0.9377], ["O", 0.8885, 0.563, 0.8159], ["O", 0.8239, 0.7769, 0.8001], ["B", 0.2104, 0.1297, 0.6872], ["B", 0.5516, 0.6281, 0.831], ["Al", 0.0746, 0.3668, 0.8837], ["O", 0.9705, 0.2771, 0.6667], ["O", 0.4811, 0.4315, 0.6259], ["O", 0.4653, 0.4549, 0.9629], ["O", 0.2877, 0.195, 0.6223], ["O", 0.5943, 0.277, 0.9105], ["O", 0.9883, 0.7069, 0.7678], ["O", 0.0095, 0.5214, 0.6271], ["B", 0.6758, 0.3168, 0.9336], ["B", 0.4511, 0.8178, 0.8714], ["O", 0.6548, 0.1523, 0.7138], ["B", 0.9845, 0.3172, 0.826], ["O", 0.2685, 0.0374, 0.7574], ["O", 0.7659, 0.1299, 0.7611], ["O", 0.3862, 0.2291, 0.8848], ["O", 0.3211, 0.6599, 0.9643], ["B", 0.9081, 0.6659, 0.8747], ["O", 0.4444, 0.5362, 0.9178], ["O", 0.6493, 0.8703, 0.9615], ["O", 0.2256, 0.8106, 0.7457], ["O", 0.5466, 0.022, 0.9629], ["O", 0.339, 0.6308, 0.6234], ["O", 0.1526, 0.7784, 0.6233], ["O", 0.6368, 0.9936, 0.9219], ["O", 0.2123, 0.248, 0.7855], ["O", 0.5033, 0.5745, 0.756], ["O", 0.8872, 0.9492, 0.8352], ["O", 0.1544, 0.711, 0.9219], ["B", 0.1298, 0.7978, 0.9384], ["O", 0.3652, 0.6845, 0.8796], ["O", 0.8398, 0.6617, 0.6272], ["O", 0.4764, 0.6339, 0.7099], ["O", 0.0294, 0.8276, 0.9308], ["O", 0.756, 0.7845, 0.6548], ["O", 0.9957, 0.9726, 0.9618], ["O", 0.6532, 0.7657, 0.8316], ["O", 0.9575, 0.8015, 0.8779], ["Al", 0.7019, 0.236, 0.8177], ["B", 0.9436, 0.1024, 0.8978], ["B", 0.6202, 0.259, 0.6451], ["O", 0.7197, 0.3424, 0.6258], ["O", 0.498, 0.5548, 0.8545], ["B", 0.4245, 0.2965, 0.6324], ["Al", 0.1363, 0.3568, 0.685], ["B", 0.2634, 0.5072, 0.6368], ["B", 0.03, 0.4484, 0.7325], ["B", 0.6346, 0.2182, 0.6935], ["O", 0.1877, 0.0532, 0.663], ["O", 0.1993, 0.2449, 0.687], ["O", 0.1771, 0.0316, 0.8519], ["O", 0.8713, 0.4517, 0.678], ["B", 0.4509, 0.9949, 0.8369], ["O", 0.1095, 0.8565, 0.8175], ["B", 0.5369, 0.8877, 0.6395], ["O", 0.5767, 0.3036, 0.6949], ["O", 0.2982, 0.7329, 0.7035], ["B", 0.4949, 0.5516, 0.728]]}, "structure_after_r2scan": {"lattice_angstrom": [[9.567, 5.524, 0.0], [-9.567, 5.524, 0.0], [0.0, 0.0, 47.718]], "sites_fractional": [["Ga", 0.004, 0.5026, 0.5877], ["Ga", 0.1646, 0.8239, 0.587], ["Ga", 0.0074, 0.0005, 0.5864], ["Ga", 0.17, 0.3383, 0.588], ["Ga", 0.3337, 0.6599, 0.5864], ["Ga", 0.3279, 0.1648, 0.5838], ["Ga", 0.4971, 0.4915, 0.5892], ["Ga", 0.6633, 0.8343, 0.588], ["Ga", 0.497, 0.9935, 0.589], ["Ga", 0.6742, 0.3341, 0.5876], ["Ga", 0.835, 0.6681, 0.5896], ["Ga", 0.8354, 0.1662, 0.5879], ["N", 0.1693, 0.6611, 0.5727], ["N", 0.3313, 0.9968, 0.5754], ["N", 0.1653, 0.1713, 0.5725], ["N", 0.3384, 0.4959, 0.5731], ["N", 0.4988, 0.8303, 0.5739], ["N", 0.5042, 0.3285, 0.5744], ["N", 0.6641, 0.665, 0.5771], ["N", 0.8355, 0.9983, 0.5758], ["N", 0.6658, 0.1618, 0.5754], ["N", 0.8361, 0.5025, 0.5747], ["N", 0.0002, 0.8304, 0.574], ["N", 0.9996, 0.3335, 0.5747], ["Ga", 0.1669, 0.6654, 0.5328], ["Ga", 0.3332, 0.9987, 0.5337], ["Ga", 0.1658, 0.168, 0.5325], ["Ga", 0.334, 0.4992, 0.5331], ["Ga", 0.4995, 0.8327, 0.5334], ["Ga", 0.5014, 0.3337, 0.5333], ["Ga", 0.6661, 0.6661, 0.5346], ["Ga", 0.8337, 1.0, 0.5339], ["Ga", 0.6663, 0.1658, 0.534], ["Ga", 0.8342, 0.5009, 0.5338], ["Ga", 0.9997, 0.8323, 0.5335], ["Ga", 0.0005, 0.334, 0.5337], ["N", 0.0, 0.5, 0.5201], ["N", 0.1667, 0.8333, 0.5201], ["N", 0.0, 0.0, 0.5201], ["N", 0.1667, 0.3333, 0.5201], ["N", 0.3333, 0.6667, 0.5201], ["N", 0.3333, 0.1667, 0.5201], ["N", 0.5, 0.5, 0.5201], ["N", 0.6667, 0.8333, 0.5201], ["N", 0.5, 0.0, 0.5201], ["N", 0.6667, 0.3333, 0.5201], ["N", 0.8333, 0.6667, 0.5201], ["N", 0.8333, 0.1667, 0.5201], ["Ga", 0.0, 0.5, 0.4791], ["Ga", 0.1667, 0.8333, 0.4791], ["Ga", 0.0, 0.0, 0.4791], ["Ga", 0.1667, 0.3333, 0.4791], ["Ga", 0.3333, 0.6667, 0.4791], ["Ga", 0.3333, 0.1667, 0.4791], ["Ga", 0.5, 0.5, 0.4791], ["Ga", 0.6667, 0.8333, 0.4791], ["Ga", 0.5, 0.0, 0.4791], ["Ga", 0.6667, 0.3333, 0.4791], ["Ga", 0.8333, 0.6667, 0.4791], ["Ga", 0.8333, 0.1667, 0.4791], ["N", 0.1667, 0.6667, 0.4657], ["N", 0.3333, 1.0, 0.4657], ["N", 0.1667, 0.1667, 0.4657], ["N", 0.3333, 0.5, 0.4657], ["N", 0.5, 0.8333, 0.4657], ["N", 0.5, 0.3333, 0.4657], ["N", 0.6667, 0.6667, 0.4657], ["N", 0.8333, 1.0, 0.4657], ["N", 0.6667, 0.1667, 0.4657], ["N", 0.8333, 0.5, 0.4657], ["N", 0.0, 0.8333, 0.4657], ["N", 1.0, 0.3333, 0.4657], ["Ga", 0.1667, 0.6667, 0.4247], ["Ga", 0.3333, 1.0, 0.4247], ["Ga", 0.1667, 0.1667, 0.4247], ["Ga", 0.3333, 0.5, 0.4247], ["Ga", 0.5, 0.8333, 0.4247], ["Ga", 0.5, 0.3333, 0.4247], ["Ga", 0.6667, 0.6667, 0.4247], ["Ga", 0.8333, 1.0, 0.4247], ["Ga", 0.6667, 0.1667, 0.4247], ["Ga", 0.8333, 0.5, 0.4247], ["Ga", 0.0, 0.8333, 0.4247], ["Ga", 1.0, 0.3333, 0.4247], ["N", 0.0, 0.5, 0.4113], ["N", 0.1667, 0.8333, 0.4113], ["N", 0.0, 0.0, 0.4113], ["N", 0.1667, 0.3333, 0.4113], ["N", 0.3333, 0.6667, 0.4113], ["N", 0.3333, 0.1667, 0.4113], ["N", 0.5, 0.5, 0.4113], ["N", 0.6667, 0.8333, 0.4113], ["N", 0.5, 0.0, 0.4113], ["N", 0.6667, 0.3333, 0.4113], ["N", 0.8333, 0.6667, 0.4113], ["N", 0.8333, 0.1667, 0.4113], ["Ga", 0.0, 0.5, 0.3703], ["Ga", 0.1667, 0.8333, 0.3703], ["Ga", 0.0, 0.0, 0.3703], ["Ga", 0.1667, 0.3333, 0.3703], ["Ga", 0.3333, 0.6667, 0.3703], ["Ga", 0.3333, 0.1667, 0.3703], ["Ga", 0.5, 0.5, 0.3703], ["Ga", 0.6667, 0.8333, 0.3703], ["Ga", 0.5, 0.0, 0.3703], ["Ga", 0.6667, 0.3333, 0.3703], ["Ga", 0.8333, 0.6667, 0.3703], ["Ga", 0.8333, 0.1667, 0.3703], ["N", 0.1667, 0.6667, 0.3569], ["N", 0.3333, 1.0, 0.3569], ["N", 0.1667, 0.1667, 0.3569], ["N", 0.3333, 0.5, 0.3569], ["N", 0.5, 0.8333, 0.3569], ["N", 0.5, 0.3333, 0.3569], ["N", 0.6667, 0.6667, 0.3569], ["N", 0.8333, 1.0, 0.3569], ["N", 0.6667, 0.1667, 0.3569], ["N", 0.8333, 0.5, 0.3569], ["N", 0.0, 0.8333, 0.3569], ["N", 1.0, 0.3333, 0.3569], ["H", 0.3333, 1.0, 0.3355], ["H", 0.1667, 0.1667, 0.3355], ["H", 0.3333, 0.5, 0.3355], ["H", 0.5, 0.8333, 0.3355], ["H", 0.6667, 0.6667, 0.3355], ["H", 0.6667, 0.1667, 0.3355], ["H", 0.8333, 0.5, 0.3355], ["H", 0.0, 0.8333, 0.3355], ["H", 1.0, 0.3333, 0.3355], ["Ga", 0.0088, 0.505, 0.0008], ["Ga", 0.1672, 0.8358, 0.9997], ["Ga", 0.9926, 0.9949, 0.9978], ["Ga", 0.1429, 0.3235, 0.9964], ["Ga", 0.3347, 0.6737, 0.0021], ["Ga", 0.33, 0.1658, 0.0065], ["Ga", 0.4937, 0.5009, 0.0024], ["Ga", 0.664, 0.8397, 0.9984], ["Ga", 0.5046, 0.0012, 0.9994], ["Ga", 0.6695, 0.3362, 0.9998], ["Ga", 0.8351, 0.6751, 0.9991], ["Ga", 0.8462, 0.1726, 0.9995], ["N", 0.1672, 0.672, 0.0148], ["N", 0.3378, 0.0033, 0.0134], ["N", 0.162, 0.1673, 0.0113], ["N", 0.3231, 0.4939, 0.0127], ["N", 0.4994, 0.8359, 0.0149], ["N", 0.5008, 0.3344, 0.0138], ["N", 0.6626, 0.6688, 0.0124], ["N", 0.8328, 0.0007, 0.0136], ["N", 0.6743, 0.173, 0.0122], ["N", 0.8358, 0.5045, 0.0111], ["N", 0.0026, 0.8365, 0.0143], ["N", 0.9995, 0.3407, 0.0165], ["Ga", 0.1663, 0.6671, 0.0548], ["Ga", 0.3339, 0.998, 0.0547], ["Ga", 0.1631, 0.1669, 0.0541], ["Ga", 0.3302, 0.4985, 0.0538], ["Ga", 0.5005, 0.8336, 0.0547], ["Ga", 0.5016, 0.3345, 0.0553], ["Ga", 0.6671, 0.6686, 0.0538], ["Ga", 0.833, 0.9999, 0.0539], ["Ga", 0.6688, 0.1676, 0.0536], ["Ga", 0.8348, 0.5013, 0.0534], ["Ga", 0.0006, 0.8339, 0.0542], ["Ga", 0.0, 0.3342, 0.0555], ["N", 0.0, 0.5, 0.0678], ["N", 0.1667, 0.8333, 0.0678], ["N", 0.0, 0.0, 0.0678], ["N", 0.1667, 0.3333, 0.0678], ["N", 0.3333, 0.6667, 0.0678], ["N", 0.3333, 0.1667, 0.0678], ["N", 0.5, 0.5, 0.0678], ["N", 0.6667, 0.8333, 0.0678], ["N", 0.5, 0.0, 0.0678], ["N", 0.6667, 0.3333, 0.0678], ["N", 0.8333, 0.6667, 0.0678], ["N", 0.8333, 0.1667, 0.0678], ["Ga", 0.0, 0.5, 0.1089], ["Ga", 0.1667, 0.8333, 0.1089], ["Ga", 0.0, 0.0, 0.1089], ["Ga", 0.1667, 0.3333, 0.1089], ["Ga", 0.3333, 0.6667, 0.1089], ["Ga", 0.3333, 0.1667, 0.1089], ["Ga", 0.5, 0.5, 0.1089], ["Ga", 0.6667, 0.8333, 0.1089], ["Ga", 0.5, 0.0, 0.1089], ["Ga", 0.6667, 0.3333, 0.1089], ["Ga", 0.8333, 0.6667, 0.1089], ["Ga", 0.8333, 0.1667, 0.1089], ["N", 0.1667, 0.6667, 0.1223], ["N", 0.3333, 1.0, 0.1223], ["N", 0.1667, 0.1667, 0.1223], ["N", 0.3333, 0.5, 0.1223], ["N", 0.5, 0.8333, 0.1223], ["N", 0.5, 0.3333, 0.1223], ["N", 0.6667, 0.6667, 0.1223], ["N", 0.8333, 1.0, 0.1223], ["N", 0.6667, 0.1667, 0.1223], ["N", 0.8333, 0.5, 0.1223], ["N", 0.0, 0.8333, 0.1223], ["N", 1.0, 0.3333, 0.1223], ["Ga", 0.1667, 0.6667, 0.1633], ["Ga", 0.3333, 1.0, 0.1633], ["Ga", 0.1667, 0.1667, 0.1633], ["Ga", 0.3333, 0.5, 0.1633], ["Ga", 0.5, 0.8333, 0.1633], ["Ga", 0.5, 0.3333, 0.1633], ["Ga", 0.6667, 0.6667, 0.1633], ["Ga", 0.8333, 1.0, 0.1633], ["Ga", 0.6667, 0.1667, 0.1633], ["Ga", 0.8333, 0.5, 0.1633], ["Ga", 0.0, 0.8333, 0.1633], ["Ga", 1.0, 0.3333, 0.1633], ["N", 0.0, 0.5, 0.1767], ["N", 0.1667, 0.8333, 0.1767], ["N", 0.0, 0.0, 0.1767], ["N", 0.1667, 0.3333, 0.1767], ["N", 0.3333, 0.6667, 0.1767], ["N", 0.3333, 0.1667, 0.1767], ["N", 0.5, 0.5, 0.1767], ["N", 0.6667, 0.8333, 0.1767], ["N", 0.5, 0.0, 0.1767], ["N", 0.6667, 0.3333, 0.1767], ["N", 0.8333, 0.6667, 0.1767], ["N", 0.8333, 0.1667, 0.1767], ["Ga", 0.0, 0.5, 0.2177], ["Ga", 0.1667, 0.8333, 0.2177], ["Ga", 0.0, 0.0, 0.2177], ["Ga", 0.1667, 0.3333, 0.2177], ["Ga", 0.3333, 0.6667, 0.2177], ["Ga", 0.3333, 0.1667, 0.2177], ["Ga", 0.5, 0.5, 0.2177], ["Ga", 0.6667, 0.8333, 0.2177], ["Ga", 0.5, 0.0, 0.2177], ["Ga", 0.6667, 0.3333, 0.2177], ["Ga", 0.8333, 0.6667, 0.2177], ["Ga", 0.8333, 0.1667, 0.2177], ["N", 0.1667, 0.6667, 0.2311], ["N", 0.3333, 1.0, 0.2311], ["N", 0.1667, 0.1667, 0.2311], ["N", 0.3333, 0.5, 0.2311], ["N", 0.5, 0.8333, 0.2311], ["N", 0.5, 0.3333, 0.2311], ["N", 0.6667, 0.6667, 0.2311], ["N", 0.8333, 1.0, 0.2311], ["N", 0.6667, 0.1667, 0.2311], ["N", 0.8333, 0.5, 0.2311], ["N", 0.0, 0.8333, 0.2311], ["N", 1.0, 0.3333, 0.2311], ["H", 0.3333, 1.0, 0.2525], ["H", 0.1667, 0.1667, 0.2525], ["H", 0.3333, 0.5, 0.2525], ["H", 0.5, 0.8333, 0.2525], ["H", 0.6667, 0.6667, 0.2525], ["H", 0.6667, 0.1667, 0.2525], ["H", 0.8333, 0.5, 0.2525], ["H", 0.0, 0.8333, 0.2525], ["H", 1.0, 0.3333, 0.2525], ["Al", 0.9597, 0.3135, 0.9395], ["O", 0.5683, 0.4237, 0.7842], ["O", 0.8512, 0.0207, 0.6583], ["B", 0.1212, 0.1948, 0.7674], ["O", 0.0567, 0.678, 0.666], ["O", 0.0372, 0.0696, 0.8861], ["O", 0.802, 0.9595, 0.8984], ["B", 0.8968, 0.1543, 0.6508], ["Al", 0.9496, 0.6869, 0.8125], ["B", 0.2087, 0.9396, 0.8357], ["O", 0.5734, 0.8407, 0.8802], ["B", 0.7598, 0.4593, 0.8472], ["O", 0.5476, 0.4688, 0.7171], ["B", 0.8894, 0.1934, 0.7639], ["O", 0.1638, 0.1647, 0.7421], ["O", 0.9601, 0.2025, 0.9111], ["O", 0.974, 0.2182, 0.9694], ["Al", 0.9855, 0.9163, 0.8637], ["B", 0.6623, 0.9236, 0.8998], ["Al", 0.2296, 0.1862, 0.8697], ["B", 0.0894, 0.6625, 0.7629], ["O", 0.8493, 0.7074, 0.9621], ["O", 0.3469, 0.0031, 0.8279], ["O", 0.3912, 0.8607, 0.857], ["B", 0.2218, 0.6972, 0.7303], ["B", 0.577, 0.3198, 0.7724], ["O", 0.9707, 0.3134, 0.8569], ["O", 0.4786, 0.5528, 0.8056], ["O", 0.6797, 0.2088, 0.666], ["O", 0.4065, 0.2603, 0.9341], ["O", 0.0517, 0.0115, 0.6235], ["B", 0.0772, 0.663, 0.6385], ["B", 0.56, 0.3557, 0.7198], ["Al", 0.6171, 0.1281, 0.7518], ["B", 0.9217, 0.5873, 0.6752], ["B", 0.7853, 0.794, 0.8245], ["O", 0.9458, 0.3363, 0.7543], ["O", 0.2291, 0.348, 0.8852], ["O", 0.6565, 0.8852, 0.6273], ["B", 0.5056, 0.5058, 0.7822], ["O", 0.5455, 0.2806, 0.7439], ["O", 0.2642, 0.0835, 0.7093], ["O", 0.4947, 0.8172, 0.6653], ["B", 0.9525, 0.832, 0.9509], ["B", 0.8121, 0.6937, 0.6527], ["O", 0.097, 0.3428, 0.8144], ["Al", 0.8819, 0.3599, 0.6493], ["B", 0.2267, 0.0911, 0.7366], ["Al", 0.3898, 0.6764, 0.6872], ["O", 0.2461, 0.4293, 0.9521], ["O", 0.4482, 0.9804, 0.7538], ["O", 0.8591, 0.1998, 0.6269], ["O", 0.9831, 0.151, 0.7694], ["Al", 0.3815, 0.518, 0.8828], ["O", 0.2189, 0.2363, 0.836], ["B", 0.4997, 0.35, 0.952], ["B", 0.173, 0.0768, 0.6373], ["O", 0.0604, 0.4544, 0.9121], ["B", 0.4595, 0.2312, 0.9087], ["O", 0.9334, 0.56, 0.8978], ["O", 0.1042, 0.5729, 0.742], ["O", 0.1983, 0.8408, 0.963], ["O", 0.4916, 0.232, 0.6458], ["O", 0.6226, 0.2356, 0.7833], ["O", 0.4833, 0.956, 0.6266], ["B", 0.3821, 0.4742, 0.9419], ["B", 0.0488, 0.5775, 0.9099], ["B", 0.2136, 0.5377, 0.958], ["O", 0.0725, 0.4847, 0.9644], ["O", 0.5784, 0.0449, 0.8301], ["O", 0.2624, 0.5153, 0.667], ["O", 0.1836, 0.3793, 0.6256], ["O", 0.8333, 0.6414, 0.6768], ["B", 0.6008, 0.9507, 0.9491], ["O", 0.8559, 0.2587, 0.8127], ["B", 0.756, 0.8934, 0.6476], ["O", 0.6627, 0.3299, 0.8397], ["O", 0.6179, 0.3426, 0.9598], ["O", 0.7421, 0.5196, 0.8715], ["B", 0.1787, 0.282, 0.8144], ["O", 0.1173, 0.3981, 0.7171], ["B", 0.3176, 0.9436, 0.755], ["O", 0.7932, 0.2978, 0.9439], ["O", 0.8817, 0.5386, 0.8326], ["O", 0.8234, 0.7305, 0.8047], ["B", 0.2261, 0.1292, 0.6862], ["B", 0.5378, 0.598, 0.8321], ["Al", 0.0683, 0.3417, 0.8857], ["O", 0.9748, 0.2696, 0.6674], ["O", 0.4819, 0.4295, 0.6262], ["O", 0.4703, 0.4501, 0.963], ["O", 0.2927, 0.1909, 0.6228], ["O", 0.5924, 0.2454, 0.9132], ["O", 0.9932, 0.6377, 0.7796], ["O", 0.011, 0.5192, 0.6275], ["B", 0.6725, 0.2868, 0.9364], ["B", 0.4338, 0.7845, 0.8723], ["O", 0.6575, 0.1474, 0.7151], ["B", 0.9718, 0.3047, 0.8283], ["O", 0.2467, 0.013, 0.7565], ["O", 0.753, 0.1061, 0.7628], ["O", 0.3837, 0.2036, 0.8862], ["O", 0.3223, 0.6623, 0.964], ["B", 0.869, 0.6196, 0.882], ["O", 0.4407, 0.5275, 0.9184], ["O", 0.6511, 0.8732, 0.962], ["O", 0.2185, 0.7847, 0.7523], ["O", 0.5396, 0.0168, 0.9626], ["O", 0.3401, 0.6312, 0.6237], ["O", 0.1564, 0.7764, 0.6232], ["O", 0.616, 0.9733, 0.9211], ["O", 0.2185, 0.2611, 0.7872], ["O", 0.4701, 0.5432, 0.7571], ["O", 0.8821, 0.9159, 0.837], ["O", 0.1489, 0.6923, 0.9238], ["B", 0.1274, 0.7874, 0.9385], ["O", 0.341, 0.6503, 0.8792], ["O", 0.8451, 0.6617, 0.6273], ["O", 0.462, 0.6188, 0.7111], ["O", 0.0317, 0.8222, 0.9297], ["O", 0.752, 0.7761, 0.6546], ["O", 0.9872, 0.9608, 0.961], ["O", 0.6502, 0.7294, 0.8342], ["O", 0.926, 0.7555, 0.8779], ["Al", 0.6839, 0.2149, 0.8189], ["B", 0.9301, 0.0745, 0.8997], ["B", 0.6249, 0.2599, 0.6465], ["O", 0.7217, 0.3391, 0.6263], ["O", 0.4761, 0.5195, 0.8547], ["B", 0.4279, 0.2957, 0.6333], ["Al", 0.1445, 0.3491, 0.685], ["B", 0.2633, 0.508, 0.6374], ["B", 0.0483, 0.4176, 0.7374], ["B", 0.6423, 0.2177, 0.695], ["O", 0.1934, 0.0433, 0.663], ["O", 0.22, 0.2474, 0.6835], ["O", 0.1692, 0.9995, 0.857], ["O", 0.8817, 0.4528, 0.6788], ["B", 0.4454, 0.9728, 0.8385], ["O", 0.1092, 0.8243, 0.8229], ["B", 0.5289, 0.882, 0.6409], ["O", 0.593, 0.3096, 0.6961], ["O", 0.2887, 0.7252, 0.7074], ["B", 0.4925, 0.5445, 0.7291]]}, "definitions": "The barrier for holes is the channel's valence edge less the insulator's, and that for electrons is the insulator's conduction edge less the channel's. By our own rule, the glass's valence edge passes over one filled level for every 20 anions, which in oxides usually puts it 0.2 to 0.7 eV under the highest, and with nitrogen can put it further. Its conduction edge passes over up to as many empty levels that are spread over fewer than ten atoms.", "run_times": ["r²SCAN and HSE06 on the channel's crystal (4 atoms): 11 s on 16 vCPUs (Intel Xeon).", "melt, quench and vibrations of the glass with PET-MAD, 6 runs (125 atoms): 2,141 to 2,921 s each on 4 vCPUs (AMD EPYC).", "r²SCAN relaxation of the glass in the DFT code, 6 runs (125 atoms): 354 to 1,582 s each on 16 vCPUs (AMD EPYC, Intel Xeon).", "levels of the glass in the DFT code, once with HSE06 and twice with dielectric-dependent PBE0, 6 runs (125 atoms): 179 to 398 s each on 16 vCPUs (AMD EPYC, Intel Xeon).", "melt and quench of the insulator on the channel with PET-MAD, 10 runs (312 atoms): 1,239 to 1,897 s each on 16 vCPUs (AMD EPYC).", "r²SCAN relaxation of the stack in the DFT code, 10 runs (402 atoms): 391 to 921 s each on 16 vCPUs (AMD EPYC)."]}